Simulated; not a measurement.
{"formula": "Zr3Cu4Si2", "space_group": "P-62m", "property": "phonon-limited electrical resistivity", "method": {"name": "Harmonic phonons and their coupling to the electrons by linear response in r²SCAN, without spin–orbit coupling, and then the Boltzmann equation, whose result our own script scales to the converged plasma energy", "program": "dft", "known_error": "In our tests it gave 0.35 to 1.6 times the measured resistivities of 37 compounds, and typically 0.85 times."}, "notes": ["The mesh of phonons stands for a supercell 12 Å wide. The electrons' smearing of 0.4 eV, with which the phonons were calculated, can hide a weak charge-density wave. For the sums over the Fermi surface, the phonons and their coupling were interpolated onto a much denser mesh.", "The resistivity that is given without an axis is the inverse of the conductivity's mean over directions, the mean free path is a mean too, and the plasma energy a root mean square.", "In our tests on 20 superconductors, λ in r²SCAN was typically 1.5 times the value inferred from experiment."], "caution": "Some of these results are doubtful; see the notes after them.", "structure": {"cell": {"a": 6.332, "c": 3.987}, "sites": [["Zr", "3f", 0.4101, 0, 0], ["Cu", "1a", 0, 0, 0], ["Cu", "3g", 0.7539, 0, 0.5], ["Si", "2d", "1/3", "2/3", 0.5]], "relaxed_in": "r²SCAN", "starting_structure": "a measured one from the Crystallography Open Database"}, "values": {"resistivity_300K_microohm_cm": 76, "resistivity_by_axis_300K_microohm_cm": {"a": 82, "c": 66}, "resistivity_rise_300K_percent_per_K": 0.37, "resistivity_77K_microohm_cm": 10, "resistivity_of_8nm_wire_along_best_of_three_axes_300K_microohm_cm": 92, "current_weighted_mean_free_path_300K_nm": 4.9, "drude_lifetime_300K_fs": 14, "electronic_thermal_conductivity_by_wiedemann_franz_300K_W_per_m_K": 9.7, "plasma_energy_eV": 2.1, "plasma_energy_by_axis_eV": {"a": 2.1, "c": 2.3}, "root_mean_square_fermi_speed_1e6_m_per_s": 0.25, "states_of_both_spins_at_fermi_level_per_eV_per_atom": 0.45, "electron_phonon_coupling_lambda": 0.33, "transport_electron_phonon_coupling": 0.36, "phonon_energy_below_which_half_of_the_transport_coupling_lies_meV": 19, "phonon_energy_below_which_half_of_the_resistivity_at_77K_lies_meV": 17}, "ground_state": {"method": "r²SCAN", "program": "dft", "energy_above_hull_meV_per_atom": 0, "magnetic_order": "none"}, "notes_on_the_results": {"notes": ["The density of states is averaged over much less than 0.1 eV, and a mean over that range differs from it.", "In μΩ cm, the resistivity is 1207 times the transport coupling, λ_tr, over the square of the plasma energy in eV, times 0.94 for how fully 300 K excites the phonons, and times 0.86 for the rest: the current favours the states that scatter least, and the bands change within kT of the Fermi level. The rise with temperature and the value at 77 K are by Ziman's formula, which at 77 K lay 10 to 80% above the full Boltzmann equation in our tests.", "The wire is a square one along c, the best of three directions at right angles, whose walls scatter every electron diffusely. Wires in other directions may differ: in our two tests on cubic metals, they gave up to 7% more in NiAl, and about twice as much in ReO₃.", "The mean free path isn't scaled to the converged plasma energy, and its convergence with the mesh for the Fermi surface wasn't checked. With an eighth of the points on the mesh for the Fermi surface, the resistivity comes out 2% lower, and changes by up to 2% along single directions, and the wire's differs by 1%. The density of states on the mesh for the Fermi surface is 3% above the converged one, so λ is probably about as much too high. The figure that is given for the states at the Fermi level is the converged one, and not the mesh's. The phonons' own mesh wasn't refined. At q = (0, 0, 0.5) and q = (0.5, 0, 0.5) in the reciprocal axes of the cell that is given, where a distortion would double the primitive cell, the phonons are merely interpolated, so an instability there could be missed.", "The Fermi level lies on a narrow peak, where the density of states is 29% above its mean over about 0.2 eV either way. The smeared phonons don't feel that peak, and scattering would wash it out, so λ may be too high."]}, "run_times": {"this_property": ["r²SCAN single point, 2 runs (9 atoms): 6 s (96 k-points) and 18 s (832 k-points) on 4 vCPUs (AMD EPYC).", "r²SCAN relaxation (9 atoms, 360 k-points, 3 steps): 20 s on 4 vCPUs (AMD EPYC).", "r²SCAN DFPT electron–phonon coupling with its ground state, Boltzmann resistivity and Eliashberg equations (9 atoms, 324 k-points, 12-point q-mesh, 6,144-point fine k- and q-mesh): 13 min on 60 vCPUs (Intel Xeon).", "Together these used 13 vCPU-hours."]}}